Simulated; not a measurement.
{"film": "amorphous In–Ga–Zn oxide (In:Ga:Zn = 3:2:1)", "defect": "an oxygen vacancy", "method": "Plane-wave PAW DFT in VASP 6.6.1, with the potentials In_d, Ga_d_GW, Zn, O and H, at 450 eV, in a periodic amorphous cell of about 72 metal atoms, made self-consistent at the one k-point (¼, ¼, ¼). Each run begins with a rough one in PBEsol, which in a charged cell gives a BRMIX warning, as it starts from neutral atoms. Every run is a single point at a structure that r²SCAN relaxed in our DFT code, in a cell that a learned potential had quenched. A defect's structure is a minimum from a search about one site. It needn't be the lowest there, nor its charge the stable one. The cell has one defect for about 100 O, and a uniform background cancels any charge. Its O are matched to the perfect film's by the least movement, which also names any vacant site, and a distance from the defect is from the nearest of that site and its H. The O K edge is the absorption of X-rays by one O's 1s electron, in the dipole approximation, as the mean of three polarisations. The cell is made self-consistent, without spin, with a whole 1s electron or half of one taken from that O and from the cell, in the meta-GGA r²SCAN or LAK. With that density held, the empty levels are found at four special k-points. A line's energy is its level, plus the cost in total energy of the whole hole in the same functional, plus one constant for each method, which puts crystalline ZnO's highest peak at 537.6 eV, the median of seven published spectra, which span 1.1 eV. Lines are Gaussians, 1 eV wide at half height, and there are no vibrations or excitations of a second electron. Everything is for 528 to 548 eV. The edge is where the cross-section first reaches 0.25 Mb, the mean energy is weighted by it, and a peak is a maximum that stands out by 3% of the highest. An initial-state shift is the depth of r²SCAN's 1s level with no hole, less the mean in the perfect cell. For that, the levels of the half of the atoms that lie furthest from the defect are aligned with the perfect cell's. The O is the hydroxyl's, or at a vacancy the one within 4 Å whose level the vacancy changes most, up or down. It's compared with the O at the same site of the perfect film. A film's spectrum would be the mean over all its O. In, Ga and Zn count as bonded to O within 2.65, 2.35 and 2.5 Å, and to H within 2.45, 2.2 and 2.25, and H to O within 1.3.", "film's_making": "The film is modelled by 8 cubic, periodic and stoichiometric cells of 174 atoms, with no surface and no hydrogen of their own. A learned potential cooled each from a melt, at 10 K/ps from 1,900 to 700 K, at no pressure. r²SCAN relaxed the cells to zero pressure, though a cube keeps a shear stress of about 1 GPa, and aged them: it put a vacancy (neutral, and +2) or a proton at each O, or a hydride beside each metal atom, relaxed, undid that and relaxed again, and kept any form that was over 0.04 eV lower with no O–O or metal–metal bond. A wider search can still find lower ones. A sputtered or ALD film isn't made so, and its structure may differ.", "known_errors": "At three sites in r²SCAN with a whole hole, a 3×3×3 mesh in place of the four k-points changed the cross-section by 1% on average, and moved the edge and peaks by at most 0.1 eV, though a faint peak can come or go. No larger cell was tried, and no second code has repeated a spectrum.", "lab_check": "Six measured peaks of crystalline β-Ga₂O₃, In₂O₃ and Mg(OH)₂ were compared with our nearest ones. On the scale that we had fixed beforehand, from the highest peaks of ZnO and MgO, r²SCAN's with a whole hole were 1.0 eV off on average, or 30% of the peaks' spacing, which misses our bar of 15%. That matched different peaks of MgO, so after seeing the spectra we set the scale here on ZnO alone. On it the miss is 0.5 eV (15%) with a whole hole in either functional, which is no fresh test. Half a hole does as well on the oxides, but gives no separate first peak in the hydroxide. The heights weren't checked, and we found no measured spectrum of a film like these or of a defect.", "series": "O K edges: oxygen vacancies in amorphous In–Ga–Zn oxide (In:Ga:Zn = 3:2:1)", "cell": {"name": "cell 7, site 111", "atoms_with_no_defect": "In36 Ga24 Zn12 O102", "side_Å": 13.07, "film's_density_g/cm³": 6.15}, "charge": "0", "metals_about_the_vacant_site_in_the_perfect_film": "In2Ga", "atoms_within_4_Å_of_the_defect_or_described_below,_by_their_numbers_in_this_cell,_xyz_in_Å": "the vacant site: 0.00 0.00 0.00; In 22: -0.02 0.05 1.46; In 19: 0.22 -0.91 -1.49; Ga 38: 0.06 2.06 -0.64; O 162: 0.89 2.12 1.09; O 155: -0.35 1.13 -2.28; O 140: 2.17 -0.04 1.62; O 116: -2.40 -1.57 0.56; O 141: 2.00 -2.19 -0.41; O 100: 0.20 -1.89 2.37; O 157: -1.86 0.83 2.30; O 113: -1.71 -1.27 -2.29; O 90: -1.47 3.02 -0.09; In 0: 2.36 -2.09 1.79; O 91: 1.28 3.10 -1.48; Ga 39: 2.96 1.66 1.40; Ga 44: -2.97 -1.93 -1.16; O 152: 1.63 -1.19 -3.13; In 13: -1.53 -3.10 1.76", "about_this_form": ["This form is a minimum in r²SCAN, but not in HSE06. Relaxing it in HSE06 in our DFT code led to another structure, with a move of 0.8 Å and a formation energy about 0.3 eV lower. All values here, HSE06's included, are at r²SCAN's structure.", "In r²SCAN this form's highest filled level lies 0.3 to 0.7 eV under the conduction edge. "], "O": "atom 155", "is": "the most changed O within 4 Å", "neighbours_(and_how_many_O_each_metal_has)": "Ga at 1.93 Å (4 O), In at 2.18 Å (6 O), In at 2.26 Å (4 O), In at 2.27 Å (6 O)", "from_the_defect_Å": 2.56, "in_the_perfect_film": "Ga at 2.07 Å (5 O), In at 2.13 Å (6 O), In at 2.16 Å (6 O), In at 2.27 Å (6 O)", "moved_from_there_Å": 0.21, "initial-state_shift_in_r²SCAN_eV": 0.07, "of_which_the_change_from_the_perfect_film_eV": 0.7, "absorption_in_the_perfect_film": {"cross-section_in_Mb_at_every_0.5_eV_from_528_eV": {"r²SCAN, whole hole": "0.00 0.00 0.00 0.00 0.01 0.03 0.08 0.16 0.29 0.47 0.73 0.94 0.99 0.87 0.75 0.72 0.68 0.62 0.61 0.66 0.81 0.85 0.81 0.82 0.78 0.70 0.58 0.45 0.34 0.30 0.28 0.27 0.27 0.28 0.31 0.32 0.33 0.34 0.35 0.36 0.39", "r²SCAN, half a hole": "0.00 0.00 0.00 0.01 0.03 0.07 0.12 0.20 0.31 0.49 0.70 0.87 0.92 0.87 0.86 0.84 0.78 0.72 0.70 0.81 0.93 0.92 0.97 1.05 1.02 0.94 0.80 0.63 0.50 0.41 0.35 0.32 0.33 0.36 0.37 0.37 0.38 0.38 0.39 0.40 0.41", "LAK, whole hole": "0.00 0.00 0.00 0.00 0.01 0.03 0.08 0.17 0.28 0.45 0.71 0.91 0.98 0.87 0.76 0.71 0.65 0.60 0.58 0.63 0.77 0.81 0.77 0.78 0.75 0.67 0.57 0.44 0.35 0.31 0.28 0.26 0.26 0.28 0.30 0.31 0.32 0.34 0.35 0.36 0.38"}, "peaks_in_eV_(and_Mb)": {"r²SCAN, whole hole": "533.9 (1.00), 538.3 (0.86)", "r²SCAN, half a hole": "533.9 (0.92), 539.6 (1.05)", "LAK, whole hole": "533.9 (0.98), 538.3 (0.82)"}, "edge_eV": {"r²SCAN, whole hole": 531.87, "r²SCAN, half a hole": 531.77, "LAK, whole hole": 531.87}, "mean_energy_eV": {"r²SCAN, whole hole": 538.46, "r²SCAN, half a hole": 538.69, "LAK, whole hole": 538.47}}, "absorption_with_the_defect": {"cross-section_in_Mb_at_every_0.5_eV_from_528_eV": {"r²SCAN, whole hole": "0.00 0.00 0.00 0.00 0.01 0.06 0.17 0.32 0.41 0.53 0.69 0.83 0.89 0.79 0.67 0.64 0.65 0.71 0.79 0.83 0.84 0.82 0.72 0.61 0.55 0.51 0.46 0.41 0.43 0.43 0.36 0.31 0.30 0.32 0.33 0.33 0.34 0.33 0.33 0.32 0.32", "r²SCAN, half a hole": "0.00 0.00 0.00 0.02 0.06 0.14 0.26 0.34 0.44 0.60 0.76 0.89 0.92 0.79 0.69 0.68 0.72 0.81 0.91 1.03 1.09 1.00 0.86 0.76 0.73 0.66 0.57 0.54 0.57 0.51 0.41 0.38 0.39 0.40 0.41 0.40 0.38 0.37 0.36 0.34 0.34", "LAK, whole hole": "0.00 0.00 0.00 0.00 0.02 0.07 0.19 0.33 0.40 0.52 0.65 0.79 0.87 0.78 0.67 0.63 0.63 0.70 0.77 0.80 0.81 0.78 0.68 0.57 0.53 0.49 0.44 0.40 0.41 0.42 0.36 0.31 0.30 0.31 0.33 0.33 0.33 0.33 0.32 0.31 0.31"}, "peaks_in_eV_(and_Mb)": {"r²SCAN, whole hole": "533.9 (0.89), 538.1 (0.84), 542.3 (0.44)", "r²SCAN, half a hole": "533.8 (0.93), 537.9 (1.09)", "LAK, whole hole": "534.0 (0.87), 538.0 (0.81), 542.3 (0.43)"}, "edge_eV": {"r²SCAN, whole hole": 531.26, "r²SCAN, half a hole": 530.97, "LAK, whole hole": 531.19}, "mean_energy_eV": {"r²SCAN, whole hole": 538.35, "r²SCAN, half a hole": 538.44, "LAK, whole hole": 538.34}}, "change_from_the_perfect_film_eV": {"edge": {"r²SCAN, whole hole": -0.61, "r²SCAN, half a hole": -0.81, "LAK, whole hole": -0.68}, "mean energy": {"r²SCAN, whole hole": -0.11, "r²SCAN, half a hole": -0.25, "LAK, whole hole": -0.12}}, "run_times": ["r²SCAN ground state, with core levels and field gradients, in VASP, 2 runs (173 to 174 atoms): 624 to 1,096 s each on 16 vCPUs (Intel Xeon).", "r²SCAN single point with a core hole, and its absorption at that density, in VASP, 2 runs (173 to 174 atoms): 3,023 to 3,187 s each on 16 vCPUs (AMD EPYC).", "r²SCAN single point with half a core hole, and its absorption at that density, in VASP, 2 runs (173 to 174 atoms): 2,522 to 3,008 s each on 16 vCPUs (AMD EPYC).", "LAK single point with a core hole, and its absorption at that density, in VASP, 2 runs (173 to 174 atoms): 2,624 to 2,725 s each on 16 vCPUs (AMD EPYC, Intel Xeon).", "LAK ground state, with core levels and field gradients, in VASP, 2 runs (173 to 174 atoms): 807 to 849 s each on 16 vCPUs (AMD EPYC, Intel Xeon)."]}